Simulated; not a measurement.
{"material": "GaN with Zn on 16.7% of the cation sites and Hf on 16.7% of the cation sites, as a (0001) film at -2% biaxial strain", "series": ["GaN with 8 X on cation sites and 8 Hf on cation sites, in a cell of 48 formula units, as a film at -2% strain: the element X changes", "GaN with 8 Zn on cation sites and 8 X on cation sites, in a cell of 48 formula units, as a film at -2% strain: the element X changes", "GaN with n Zn on cation sites and n Hf on cation sites, in a cell of 48 formula units, as a film at -2% strain: the number n changes", "GaN with 8 Zn on cation sites and 8 Hf on cation sites, in a cell of 48 formula units, as a film: the strain changes"], "method": "Plane-wave PAW DFT in our DFT code, with static nuclei, in a neutral periodic cell of 48 formula units, Ga32Zn8Hf8N48. Structures were searched with the learned potential PET-MAD, which also proposed the steps, and relaxed on r²SCAN+rVV10's forces at the k-point (¼, ¼, ¼). Values in r²SCAN, PBEsol and LDA are each relaxed again in that functional, on its own lattice, and HSE06's are single points on the r²SCAN+rVV10 structures. Energies, gaps and charges are taken on four k-points that include Γ, after a search for lower electronic states, which also tries spin in the main method, and in the others if the gap is narrow. A gap is between the last filled and the first empty level there, a defect's included. The smooth cutoff is centred at 570 eV, or 510 eV in HSE06. The film is a bulk cell with no surfaces, whose plane is held at this strain from the same composition's stress-free wurtzite phase (positive is tensile). Its height is free. The cations are in one fixed quasi-random arrangement. Coordinations are Hoppe's effective ones, with their weighted bond lengths. The dopants' and vacancies' sites aren't searched again in the reversed state, so it can differ in energy. Uniform reversal is a climbing elastic band on which the columns of atoms along c are held in step. The atoms are otherwise free. A barrier is its top over the starting state. That top wasn't tested for a second unstable direction, so a lower way may lie beside it. The polarisation is half the charge that a reversal moves along c, by Berry phases. Those phases, and the images' and the reversed state's energies, are at (¼, ¼, ¼). The steepest slope is the field along c at which the band's own path would run downhill throughout. Nothing is relaxed in a field, so it only estimates the intrinsic coercive field. Real films switch by nuclei and moving walls, at lower fields. The free path holds no atoms, and its barrier depends on the cell's size. It was searched with PET-MAD, on which its way between the saddles rests. The other methods have only the saddle that is highest in the main one.", "known_errors": ["The checks against measurements give mean differences, for r²SCAN+rVV10 unless another method is named. Our marks were set beforehand. A value's is in brackets, and changes between compositions or stresses have to be within 50% of their size, with 80% going the right way.", "The polarisation, against the remanent one of AlScN, AlBN, AlYN, AlGdN, GaScN and ZnMgO films: 7% off on 15 values (mark 10%); the changes are 37% off; 6 of 6 go the right way. This met our marks.", "The steepest slope of a uniform reversal's energy against its polarisation, in stress-free cells, against alloy films' coercive fields: 4.0 times as large on 9 values (mark 50%). This missed our marks. In clamped AlScN it's 6 times. Films switch by nuclei and moving walls.", "That slope's relative changes, against those of coercive fields: the changes are 39% off; 12 of 14 go the right way. This met our marks.", "Barriers have no measured values. Other dopants weren't checked, nor the effects of vacancies.", "VASP's r²SCAN+rVV10 differs by 1% on 6 barriers (of 228 meV per formula unit on average).", "In undoped crystals, on 24 barriers (of 409 meV per formula unit on average), the differences from the RPA are 3% for r²SCAN+rVV10, 4% for r²SCAN, 8% for PBEsol, 4% for LDA and 2% for HSE06.", "The free path is searched twice, the second time harder, and the lower sound one is kept. ", "Our DFT code warns that the Berry phases' mesh is coarse, but 2×2×4 k-points changed 7 polarisations by 0.2% at most.", "Another quasi-random arrangement of the dopants changed 12 uniform barriers by 4% on average, and 19 meV per formula unit at most."], "starting_state": {"r²SCAN+rVV10": {"a_A": 3.193, "c_A": 5.3, "c_over_a": 1.66, "mean_u": 0.3739, "least_and_most_buckling_of_a_column_A": [0.55, 0.73], "volume_per_cation_site_A3": 23.4, "by_element": {"Ga": {"coordination": 3.9, "bond_A": 1.936, "bader_charge_e": 1.66}, "Zn": {"coordination": 3.9, "bond_A": 2.014, "bader_charge_e": 1.11}, "Hf": {"coordination": 4.0, "bond_A": 2.029, "bader_charge_e": 2.32}, "N": {"coordination": 3.9, "bond_A": 1.963, "bader_charge_e": -1.68}}, "mean_stress_in_the_plane_GPa": -7.2}, "gap_eV": {"r²SCAN+rVV10": 1.69, "HSE06": 2.55}}, "uniform_reversal": {"by the layered hexagonal structure": {"motion": "Each buckled layer flattens, and buckles the other way.", "barrier_meV_per_formula_unit": {"r²SCAN+rVV10": 474.9, "r²SCAN": 463.4, "PBEsol": 447.9, "LDA": 473.3, "HSE06": 475.5}, "polarisation_uC_per_cm2": {"r²SCAN+rVV10": 132.8, "r²SCAN": 132.1, "PBEsol": 132.8, "LDA": 135.6}, "steepest_slope_as_a_field_there_and_back_MV_per_cm": {"r²SCAN+rVV10": [38.4, 37.8], "r²SCAN": [38.2, 37.4], "PBEsol": [36.8, 36.4], "LDA": [39.3, 38.8]}, "reversed_state's_energy_meV_per_formula_unit": {"r²SCAN+rVV10": -3.8, "r²SCAN": -3.6, "PBEsol": -3.6, "LDA": -3.9}, "r²SCAN+rVV10": {"anions'_mean_travel_against_the_cations_A": 1.336, "effective_charge_of_an_anion_over_that_travel_e": -2.91, "images": {"charge_switched_uC_per_cm2": [0.0, 1.3, 7.0, 27.9, 56.7, 92.2, 131.8, 170.4, 205.9, 235.4, 256.3, 264.0, 265.7], "energy_meV_per_formula_unit": [0.0, 2.3, 17.8, 105.1, 264.7, 415.8, 475.0, 418.8, 271.5, 110.8, 20.8, -0.7, -3.8], "largest_force_left_eV_per_A": 0.06}}, "top": {"r²SCAN+rVV10": {"a_A": 3.193, "c_A": 5.257, "c_over_a": 1.646, "mean_u": 0.5001, "least_and_most_buckling_of_a_column_A": [-0.01, 0.0], "volume_per_cation_site_A3": 23.21, "by_element": {"Ga": {"coordination": 3.1, "bond_A": 1.837, "bader_charge_e": 1.67}, "Zn": {"coordination": 3.0, "bond_A": 1.885, "bader_charge_e": 1.09}, "Hf": {"coordination": 4.1, "bond_A": 2.025, "bader_charge_e": 2.35}, "N": {"coordination": 3.1, "bond_A": 1.869, "bader_charge_e": -1.68}}, "mean_stress_in_the_plane_GPa": -24.2}, "gap_eV": {"r²SCAN+rVV10": 1.72, "HSE06": 2.49}}}}, "lowest_free_path_found": {"search": "PET-MAD relaxed 10 paths, towards 1 reversed state. The one that was kept, by its r²SCAN+rVV10 top, began as the route by the layered hexagonal structure, taken by single columns. It has 18 high summits in PET-MAD, of which r²SCAN+rVV10 refined 1.", "barrier_meV_per_formula_unit": {"r²SCAN+rVV10": 105.8, "r²SCAN": 98.7, "PBEsol": 98.9, "LDA": 106.4, "HSE06": 94.5}, "r²SCAN+rVV10": {"barrier_eV_per_cell": 5.08, "barrier_over_the_lowest_uniform_one": 0.22, "columns_at_the_top": {"under a fifth of the way": 13, "on their way": 2, "over four fifths of the way": 9}}, "top": {"r²SCAN+rVV10": {"a_A": 3.193, "c_A": 5.417, "c_over_a": 1.696, "mean_u": 0.4783, "least_and_most_buckling_of_a_column_A": [-0.79, 0.78], "volume_per_cation_site_A3": 23.92, "by_element": {"Ga": {"coordination": 3.8, "bond_A": 1.925, "bader_charge_e": 1.66}, "Zn": {"coordination": 3.8, "bond_A": 1.994, "bader_charge_e": 1.1}, "Hf": {"coordination": 4.0, "bond_A": 2.033, "bader_charge_e": 2.33}, "N": {"coordination": 3.8, "bond_A": 1.953, "bader_charge_e": -1.68}}, "mean_stress_in_the_plane_GPa": -8.4}, "gap_eV": {"r²SCAN+rVV10": 1.77, "HSE06": 2.65}}}, "changes": {"from": "GaN with Zn on 16.7% of the cation sites and Hf on 16.7% of the cation sites, as a (0001) film at 0% biaxial strain", "the barrier to uniform reversal by the layered hexagonal structure, in meV per formula unit": {"r²SCAN+rVV10": 101.3, "r²SCAN": 91.8, "PBEsol": 94.8, "LDA": 102.3, "HSE06": 94.3, "methods_agree_on_the_sign": "yes"}, "the barrier on the lowest free path found, in meV per formula unit": {"r²SCAN+rVV10": 9.2, "r²SCAN": 7.7, "PBEsol": 8.3, "LDA": 9.5, "HSE06": 6.2, "methods_agree_on_the_sign": "yes"}, "the polarisation that reverses by the layered hexagonal structure, in μC/cm²": {"r²SCAN+rVV10": 9.6, "r²SCAN": 9.2, "PBEsol": 9.6, "LDA": 10.0, "methods_agree_on_the_sign": "yes"}}, "r²SCAN+rVV10_structure_at_the_top_by_the_layered_hexagonal_structure": {"cell_A": [[9.58, 0.0, 0.0], [0.0, 11.062, 0.0], [0.0, 0.0, 10.515]], "fractional_positions": {"Ga": "0.9973 0.0123 0.9768; 0.1699 0.2433 0.9337; 0.0010 0.1647 0.2244; 0.9882 0.0008 0.4554; 0.1634 0.2426 0.4951; 0.9926 0.1650 0.7053; 0.1638 0.4161 0.7085; 0.0028 0.6804 0.2007; 0.1647 0.9260 0.2160; 0.9971 0.5003 0.4601; 0.9947 0.6663 0.7280; 0.1636 0.9349 0.7192; 0.3249 0.1707 0.2299; 0.4973 0.4009 0.2368; 0.5011 0.2395 0.4841; 0.3399 0.4982 0.9655; 0.5096 0.7441 0.9663; 0.4951 0.9309 0.1994; 0.5113 0.7564 0.4769; 0.4979 0.9171 0.7418; 0.8314 0.2452 0.9648; 0.6597 0.1575 0.2191; 0.6656 0.9948 0.4871; 0.8283 0.2471 0.4695; 0.6648 0.1636 0.7265; 0.8334 0.4157 0.7151; 0.6677 0.5012 0.9564; 0.8276 0.9232 0.1826; 0.6734 0.5010 0.4811; 0.8331 0.7548 0.4732; 0.6741 0.6698 0.7245; 0.8306 0.9184 0.7550", "Zn": "0.1640 0.4127 0.2166; 0.3313 0.0005 0.9749; 0.3358 0.0036 0.4634; 0.3363 0.1629 0.7102; 0.4999 0.4146 0.7100; 0.3479 0.6596 0.7195; 0.6582 0.9942 0.9588; 0.8337 0.7535 0.9638", "Hf": "0.0077 0.4977 0.9687; 0.1863 0.7597 0.9269; 0.1728 0.7572 0.5060; 0.4953 0.2466 0.9598; 0.3335 0.6648 0.2211; 0.3357 0.4923 0.4709; 0.8363 0.4117 0.2188; 0.6719 0.6707 0.2172", "N": "0.9956 0.0027 0.2027; 0.1570 0.2493 0.2238; 0.9933 0.1639 0.4858; 0.1487 0.4112 0.4915; 0.9933 0.0010 0.7298; 0.1619 0.2483 0.7052; 0.9981 0.1754 0.9442; 0.1848 0.4113 0.9340; 0.0088 0.5157 0.1789; 0.1632 0.7604 0.2167; 0.9966 0.6626 0.4832; 0.1557 0.9236 0.4563; 0.9955 0.4985 0.7494; 0.1690 0.7553 0.7154; 0.0083 0.6756 0.9454; 0.1560 0.9224 0.9788; 0.3305 0.0036 0.2292; 0.4976 0.2427 0.1918; 0.3316 0.1781 0.4455; 0.5185 0.4049 0.4655; 0.3341 0.9951 0.7091; 0.5024 0.2484 0.7517; 0.3182 0.1656 0.9950; 0.5042 0.4259 0.9807; 0.3343 0.4860 0.2586; 0.5016 0.7659 0.2037; 0.3458 0.6739 0.4352; 0.5004 0.9148 0.4911; 0.3289 0.4986 0.6780; 0.5096 0.7470 0.7404; 0.3424 0.6585 0.0062; 0.4918 0.9067 0.9500; 0.6645 0.9946 0.2332; 0.8290 0.2354 0.2301; 0.6649 0.1617 0.4657; 0.8351 0.4160 0.4376; 0.6676 0.9987 0.7129; 0.8268 0.2533 0.7045; 0.6743 0.1607 0.9795; 0.8244 0.4102 0.9968; 0.6560 0.4916 0.2270; 0.8465 0.7627 0.2335; 0.6696 0.6645 0.4409; 0.8304 0.9166 0.4664; 0.6731 0.5046 0.7108; 0.8347 0.7551 0.7047; 0.6741 0.6610 0.0004; 0.8361 0.9212 0.9708"}}, "run_times": ["one route's r²SCAN+rVV10 relaxations and elastic bands in our DFT code, with starts and steps from PET-MAD (96 atoms): 1,547 s on 8 vCPUs (AMD EPYC 9755).", "a search for paths with PET-MAD, and its r²SCAN+rVV10 saddles in our DFT code, 2 runs (96 atoms): 2,262 to 7,480 s each on 16 vCPUs (AMD EPYC 9755, Intel Xeon 6975P-C).", "r²SCAN+rVV10 single points in our DFT code, with a search for lower electronic states and Bader charges (96 atoms): 903 s on 8 vCPUs (AMD EPYC 9755).", "the phases, bands and saddle relaxed again in r²SCAN, in our DFT code, with steps from PET-MAD (96 atoms): 899 s on 8 vCPUs (AMD EPYC 9755).", "r²SCAN single points in our DFT code, with a search for lower electronic states (96 atoms): 359 s on 8 vCPUs (AMD EPYC 9755).", "the phases, bands and saddle relaxed again in PBEsol, in our DFT code, with steps from PET-MAD (96 atoms): 750 s on 8 vCPUs (AMD EPYC 9755).", "PBEsol single points in our DFT code, with a search for lower electronic states (96 atoms): 80 s on 8 vCPUs (AMD EPYC 9755).", "the phases, bands and saddle relaxed again in LDA, in our DFT code, with steps from PET-MAD (96 atoms): 733 s on 8 vCPUs (AMD EPYC 9755).", "LDA single points in our DFT code, with a search for lower electronic states (96 atoms): 136 s on 8 vCPUs (AMD EPYC 9755).", "HSE06 single points in our DFT code, with a search for lower electronic states (96 atoms): 36 s on one H100.", "r²SCAN+rVV10 single points in our DFT code, with a search for lower electronic states and Berry phases (96 atoms): 935 s on 8 vCPUs (AMD EPYC 9755).", "r²SCAN single points in our DFT code, with a search for lower electronic states and Berry phases (96 atoms): 816 s on 8 vCPUs (AMD EPYC 9755).", "PBEsol single points in our DFT code, with a search for lower electronic states and Berry phases (96 atoms): 207 s on 8 vCPUs (AMD EPYC 9755).", "LDA single points in our DFT code, with a search for lower electronic states and Berry phases (96 atoms): 212 s on 8 vCPUs (AMD EPYC 9755)."]}